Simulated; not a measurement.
{"formula": "CuGaSeS", "space_group": "Cc", "property": "infrared spectrum", "method": {"name": "r²SCAN, from the harmonic vibrations at Γ and the Born charges", "program": "dft", "known_error": "In our tests of r²SCAN on 200 measured infrared and Raman lines of 41 crystals, half of the frequencies were within 1.6% and nine in ten within 7%, soft ones worst, but no intensity was compared with a measurement."}, "notes": ["By symmetry, the optical modes are 10A′ + 11A″, seen in both Raman and infrared spectra.", "Only a few kinds of bond are examined in naming a mode's motion, so it may also stretch others.", "The lines are at their harmonic, transverse frequencies. Stability away from Γ wasn't calculated. Intensities are areas, averaged over directions and for a mole of the formula as it's written. A relative one has the largest as 100. Brackets give the direction of the field that is absorbed. Only the main shares of the kinetic energy are given.", "The remaining notes are on the crystal's structure and ground state.", "r²SCAN puts Cu's and Ag's filled d levels too high, so such a compound's gap is typically 0.6 to 1.1 eV too narrow, and can close."], "structure": {"cell": {"a": 7.725, "b": 7.727, "c": 6.614, "beta": 125.33}, "sites": [["Cu", "4a", 0, 0.1403, 0], ["Ga", "4a", 0.0201, 0.3806, 0.5007], ["Se", "4a", 0.1366, 0.1216, 0.7502], ["S", "4a", 0.139, 0.3764, 0.2509]], "relaxed_in": "r²SCAN", "starting_structure": "a calculated one from the Open Quantum Materials Database"}, "values": {"infrared_active_lines": 21, "strongest_line_cm-1": 340, "its_intensity_km_per_mol": 215, "total_intensity_km_per_mol": 820, "highest_polar_longitudinal_frequency_cm-1": 367, "lines": [{"frequency_cm-1": 74, "symmetry": "A′ (⊥ b)", "relative_intensity": 0, "raman_active": true, "kinetic_energy": "Cu 61%, Se 20%"}, {"frequency_cm-1": 74, "symmetry": "A″ (∥ b)", "relative_intensity": 0, "raman_active": true, "kinetic_energy": "Cu 63%, Se 22%"}, {"frequency_cm-1": 95, "symmetry": "A′ (⊥ b)", "relative_intensity": 2, "raman_active": true, "kinetic_energy": "Cu 53%, Ga 29%"}, {"frequency_cm-1": 98, "symmetry": "A″ (∥ b)", "relative_intensity": 0, "raman_active": true, "kinetic_energy": "Cu 59%, Ga 24%"}, {"frequency_cm-1": 109, "symmetry": "A′ (⊥ b)", "relative_intensity": 0, "raman_active": true, "kinetic_energy": "Ga 55%, Cu 22%"}, {"frequency_cm-1": 110, "symmetry": "A″ (∥ b)", "relative_intensity": 0, "raman_active": true, "kinetic_energy": "Ga 42%, Cu 33%, Se 17%"}, {"frequency_cm-1": 153, "symmetry": "A″ (∥ b)", "relative_intensity": 1, "raman_active": true, "kinetic_energy": "Cu 57%, Se 23%, Ga 20%"}, {"frequency_cm-1": 156, "symmetry": "A′ (⊥ b)", "relative_intensity": 1, "raman_active": true, "kinetic_energy": "Cu 59%, Ga 20%, Se 19%"}, {"frequency_cm-1": 181, "symmetry": "A′ (⊥ b)", "relative_intensity": 19, "raman_active": true, "kinetic_energy": "Se 62%, Cu 32%"}, {"frequency_cm-1": 186, "symmetry": "A″ (∥ b)", "relative_intensity": 6, "raman_active": true, "kinetic_energy": "Se 75%, Cu 23%"}, {"frequency_cm-1": 190, "symmetry": "A″ (∥ b)", "relative_intensity": 0, "raman_active": true, "kinetic_energy": "Ga 55%, Cu 32%"}, {"frequency_cm-1": 220, "symmetry": "A′ (⊥ b)", "relative_intensity": 8, "raman_active": true, "kinetic_energy": "Se 53%, Ga 34%"}, {"frequency_cm-1": 229, "symmetry": "A″ (∥ b)", "relative_intensity": 10, "raman_active": true, "kinetic_energy": "Se 70%, Ga 25%"}, {"frequency_cm-1": 241, "symmetry": "A′ (⊥ b)", "relative_intensity": 77, "raman_active": true, "kinetic_energy": "Se 47%, Ga 44%"}, {"frequency_cm-1": 249, "symmetry": "A″ (∥ b)", "relative_intensity": 23, "raman_active": true, "kinetic_energy": "Ga 60%, Se 40%"}, {"frequency_cm-1": 279, "symmetry": "A′ (⊥ b)", "relative_intensity": 7, "raman_active": true, "kinetic_energy": "S 74%, Cu 16%", "motion": "stretches Cu–S"}, {"frequency_cm-1": 284, "symmetry": "A″ (∥ b)", "relative_intensity": 23, "raman_active": true, "kinetic_energy": "S 89%", "motion": "stretches Cu–S"}, {"frequency_cm-1": 312, "symmetry": "A′ (⊥ b)", "relative_intensity": 46, "raman_active": true, "kinetic_energy": "S 76%, Ga 22%", "motion": "stretches Ga–S"}, {"frequency_cm-1": 331, "symmetry": "A″ (∥ b)", "relative_intensity": 58, "raman_active": true, "kinetic_energy": "S 82%, Ga 16%", "motion": "stretches Ga–S"}, {"frequency_cm-1": 338, "symmetry": "A″ (∥ b)", "relative_intensity": 0, "raman_active": true, "kinetic_energy": "S 83%, Ga 16%", "motion": "stretches Ga–S"}, {"frequency_cm-1": 340, "symmetry": "A′ (⊥ b)", "relative_intensity": 100, "raman_active": true, "kinetic_energy": "S 80%, Ga 19%", "motion": "stretches Ga–S"}]}, "ground_state": {"method": "r²SCAN", "program": "dft", "energy_above_hull_meV_per_atom": 5, "magnetic_order": "none"}, "notes_on_the_results": {"notes": ["The Born charges, as means over directions and each element's atoms, are 0.76 for Cu, 2.72 for Ga, −1.61 for Se and −1.88 for S. A line's dipole needn't follow from the mean Born charges, since their principal values run from −2.39 to −1.06 for Se and from −2.88 to −1.16 for S."]}, "run_times": {"this_property": ["r²SCAN DFPT Γ-point phonons, permittivity and Born charges with their ground state (8 atoms, 128 k-points, further k-points of its own for the field's response): 87 s on 16 vCPUs (AMD EPYC)."]}}